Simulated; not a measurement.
{"formula": "CaLaMg2Co", "space_group": "P4/mmm", "property": "relaxed structure and formation energy", "method": {"name": "r²SCAN", "program": "dft", "known_error": "On magnetic metals in our tests, it missed measured formation enthalpies by 0.08 eV per atom and volumes by 2% on average. Its competing phases and elements may have used any of our builds. Put on one zero, their energies agreed within 0.13 meV per atom in nine of ten, but about one magnetic run in fifty ended in another state."}, "notes": ["A learned potential took the relaxation's first steps, and DFT finished it. No distortion of lower symmetry was looked for, except any that an order of spins or orbitals brings, so the crystal may be unstable against one.", "The hull is built from a list of measured and predicted phases of these elements, in the same method. Most of those were relaxed by a learned potential and then loosely by DFT, which in a few left the potential's cell as it was.", "In our tests the cohesive energies of 22 transition metals missed by 0.4 eV per atom on average, and a compound carries its elements' errors in proportion.", "The states at the Fermi level are averaged over about 0.1 eV.", "Our list of phases has no other structure of this formula, so none was compared.", "r²SCAN puts the magnetic metals Cr, Fe and Co too low in energy beside many of their compounds, so one that has been made can seem unstable, most of all where that element is among its competing phases. In our tests, the formation energies of CoSb, Co₂P, Zr₂Co, HfCo₂, FeGe, FeSi and Cr₃Si lay about 0.1 to 0.2 eV per atom above measured ones, but those of Pt's alloys with Cr or Fe (CrPt₃, FePt, FePt₃ and Fe₃Pt) lay about as far below.", "r²SCAN can give a metal moments that are too large, or that the real one lacks, and can choose the wrong order."], "values": {"formation_energy_eV_per_atom": 0.015, "energy_above_hull_meV_per_atom": 122, "cohesive_energy_eV_per_atom": 2.82, "band_gap_eV": 0.0, "states_at_fermi_level_per_eV_per_atom": 0.54, "unenhanced_sommerfeld_coefficient_mJ_per_K2_per_mol_of_atoms": 1.27, "density_g_per_cm3": 3.49, "volume_Å3_per_atom": 27.29, "magnetic_order": "antiferromagnetic", "kind_of_order_is_decided_in_this_method": true, "net_moment_μB_per_formula_unit": 0.0, "dimensions_of_bonding": 3, "is_polar": false, "nearest_neighbours_Å": {"La–Co": 2.48, "Mg–Co": 2.62, "Ca–Mg": 3.61}, "neighbours": {"Ca": "8 Mg at 3.61 Å and 4 La at 3.71 Å [cuboctahedron]", "La": "2 Co at 2.48 Å (180° apart), 8 Mg at 3.61 Å and 4 Ca at 3.71 Å", "Mg": "2 Co at 2.62 Å (180° apart), 4 Ca at 3.61 Å and 4 La at 3.61 Å", "Co": "2 La at 2.48 Å and 4 Mg at 2.62 Å"}, "shortest_distances_of_other_pairs_Å": {"Mg–Mg": 3.71}, "lowest_mixture_of_other_formulas": [{"formula": "CaMg2", "space_group": "P6_3/mmc", "share_of_atoms": 0.6, "formation_energy_eV_per_atom": -0.131, "structure_is_from": "the Materials Project"}, {"formula": "LaCo", "space_group": "P6_3/mmc", "share_of_atoms": 0.4, "formation_energy_eV_per_atom": -0.07, "structure_is_from": "our own calculations"}], "energy_above_that_mixture_meV_per_atom": 122}, "structure": {"cell": {"a": 5.244, "c": 4.963}, "sites": [["Ca", "1a", 0, 0, 0], ["La", "1c", 0.5, 0.5, 0], ["Mg", "2e", 0, 0.5, 0.5], ["Co", "1d", 0.5, 0.5, 0.5]], "relaxed_in": "r²SCAN", "before_relaxation": {"source": "a calculated one from the Alexandria database", "space_group": "P4/mmm", "cell": {"a": 5.23, "c": 4.951}, "sites": [["Ca", "1a", 0, 0, 0], ["La", "1c", 0.5, 0.5, 0], ["Mg", "2e", 0, 0.5, 0.5], ["Co", "1d", 0.5, 0.5, 0.5]]}}, "notes_on_the_results": {"notes": ["The formation energy is relative to fcc Ca, double hcp La, hcp Mg and ferromagnetic fcc Co (lower in r²SCAN than its usual form)."]}, "run_times": {"relaxation_and_ground_state": ["The learned potential PET-OMat, first guess at the structure, which DFT may not use (5 atoms): 7 s on 4 vCPUs (Intel Xeon).", "r²SCAN single point, 12 runs: from 4 s (5 atoms, 320 k-points, light settings) to 30 s (5 atoms, 384 k-points, spin-polarised, light settings) on 4 vCPUs, summing to 3.5 min.", "r²SCAN single point, 3 runs (spin-polarised): from 6 s (10 atoms, 192 k-points, light settings) to 17 s (10 atoms, 7×7×7 k-mesh) on 16 vCPUs, summing to 34 s.", "r²SCAN relaxation (5 atoms, 288 k-points, spin-polarised, 5 steps): 26 s on 4 vCPUs (Intel Xeon).", "r²SCAN relaxation (10 atoms, 144 k-points, spin-polarised, 4 steps): 8 s on 16 vCPUs (AMD EPYC).", "r²SCAN single point with band energies (10 atoms, 7×7×7 k-mesh, bands at 94 k-points, spin-polarised): 19 s on 16 vCPUs (AMD EPYC).", "Together these used 33 vCPU-minutes."]}}